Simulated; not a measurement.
{"fragment": "MoO2Cl2", "formula": "MoO2Cl2", "covered_by": "Cl*, 10 in the cell, or 8.1 a nm²", "face": "tetragonal MoSi₂(112)", "about": "Part of a network of reactions for the thermal atomic layer deposition of MoSi2 on itself. The slab was cut from the crystal at rev-vdW-DF2's lattice (a = 3.215, c = 7.867 Å), and is 8.3 Å thick, with its lowest 57% of atoms held and Si outermost. In rev-vdW-DF2 it had the lowest surface energy of 19 endings of 9 low-index faces that aren't polar, each in its smallest cell, at chemical potentials midway between those of the film's equilibria with its two neighbouring solids. In rev-vdW-DF2's tests of this slab with Cl, CO and an adatom, a finer k-mesh than the energies' moved an energy of adsorption by up to 0.02 eV (1.8%), a wider cell (where the site was the same) by 0.03 eV (2.3%), and more held layers by 0.09 eV (7.4%), where the percentages are of those energies' mean size. Its outer atoms shift off their symmetric places, in patterns that lie within 0.02 eV a cell of one another. The film is taken to be this form of the crystal, though it may grow in another, or be amorphous.", "method": "Plane-wave PAW DFT in our DFT code. rev-vdW-DF2 made the structures and vibrations, from starts that learned potentials proposed, and r²SCAN+rVV10, optB88-vdW and RPBE are single points on those structures. optB88-vdW is close kin to rev-vdW-DF2, so their agreement shows little. RPBE has no dispersion, so it binds large fragments too weakly, to the slab and to each other. A star marks what is adsorbed. Energies are electronic, with no zero-point energy unless they say so. PET-MAD ran with D3 dispersion. The slab is Mo24Si60, with its lowest 48 atoms held, in a cell of 1.24 nm² by 27.5 Å, with a dipole correction. Its k-mesh is 2×2 shifted for structures and 3×3 for energies, which are extrapolated from a Gaussian smearing of 0.2 eV. Each energy had a search for lower electronic states. rev-vdW-DF2's also tested for a magnet, and the other methods have spin only where it found one. In a bond or a structure the slab's atoms are marked (s) and the layer's (l), and z is from the slab's highest atom under the layer alone. Atoms count as bonded within 1.22 times the sum of their covalent radii plus 0.1 Å, and hollows of different stacking aren't told apart. Wavenumbers are with the slab held still, so by the reduced mass the stretch of a bond to one of its atoms is too low, by up to about half where that atom is much the lighter. The layer is held still too, so the stretch of a heavy atom's bond to one of its light atoms can be several times too low. The layer's copies are spectators, and whatever the equation names is added to them. Every structure has that same count, which stay whole on the slab but are arranged anew, and its energy is taken against the layer alone, as its own search arranged it, which needn't be the lowest way. What is added can squeeze the spectators into the rest of a small cell, which can cost more than on a wide face at this coverage. Only a metal atom that is added, bare or in a complex, may bond to spectators, and not if one of its ligands is their like. Any other bond to one counts as another species, and so as another step. Whether such a layer would form, or last at a process's temperature, isn't tested here.", "the_layer_alone_in_rev-vdW-DF2": {"copies_by_their_bonds": {"Cl to 1 Si": 7, "Cl to 1 Mo and 1 Si": 3}, "it_rebuilds_the_face": "It moves atoms of the slab by up to about 1.3 Å."}, "known_errors": ["Against 9 binding energies of H, O and small molecules on Ru, Rh and Ir, derived from measurements, the mean absolute error was 0.33 eV (29% of the mean size) in rev-vdW-DF2, 0.49 (43%) in r²SCAN+rVV10, 0.33 (29%) in optB88-vdW and 0.29 (25%) in RPBE. In rev-vdW-DF2, all of them were too strong. RPBE's error is mostly that of NH₃ and two alkanes, which it binds too weakly or not at all. In rev-vdW-DF2, 7 differences between them of over 0.2 eV (0.61 on average) were 25% off, and 100% had the right sign. So rev-vdW-DF2 missed our pass mark (0.2 eV and 25%, with differences under 50% off and 85% right in sign). Trends between faces are barely tested. No measured case had a halogen, a precursor or a large ligand, or was on Mo or a compound.", "In all 26 whole reactions that were checked against tabulated enthalpies (of metal halides, carbonyls and RuO₄), all four methods put the way from the gaseous precursor to the film too far uphill, by a mean 1.6 to 1.9 eV a molecule (47% to 57% of the mean size). Their spread doesn't show this error, and how it's shared among the steps is unknown.", "That check is of clean faces. Among spectators only two values were checked, water's binding among O on Ru and CO's barrier to burning among O on Rh (with 0.44 of a layer, against the measured 0.5), and the mean absolute error was 0.18 eV (20% of the mean size) in rev-vdW-DF2, 0.33 (37%) in r²SCAN+rVV10, 0.18 (21%) in optB88-vdW and 0.27 (30%) in RPBE. These are too few for a pass.", "A lower arrangement may exist. A fragment that is no step's reactant has seldom had such a start.", "Of 161 random states and tops on covered faces, a search twice as long from another seed found one lower by over 0.1 eV for 29 (18%), by 1.12 eV at most, and only a higher one for 25. It found one for 1 of the 2 that had none.", "In 14 random cases with no spin in the narrower cells, VASP's r²SCAN+rVV10 gave the saddles' heights over their two ends within 0.008 eV of this program's on average (1.0% of their mean size), and 0.04 eV at worst."], "search": "The learned potential PET-MAD relaxed 112 starts, and then 112 changes to the lowest. The starts brought the free molecule down onto the layer or into a hole in it, or took its poses from the clean face, so a lower form may lie behind a barrier. Some were set aside, as it bonded to a spectator (21 starts); one of the slab's atoms left its site (11 starts); it broke up (11 starts); a spectator rose out of contact with the slab (4 starts). Another learned potential relaxed the lowest again. DFT relaxed 5 of the proposed structures.", "reaction": "MoO2Cl2(g) → MoO2Cl2*", "its_energy_eV": {"covered": {"rev-vdW-DF2": -1.05, "r²SCAN+rVV10": -1.4, "optB88-vdW": -1.12, "RPBE": 1.68, "range": "3.08 eV, 235% of their mean size (0.35 eV without RPBE)", "signs": "differ, but only by RPBE's"}, "clean": {"rev-vdW-DF2": -2.96, "r²SCAN+rVV10": -3.25, "optB88-vdW": -3.02, "RPBE": -1.4}}, "rise_from_the_clean_face_eV": {"rev-vdW-DF2": 1.91, "r²SCAN+rVV10": 1.85, "optB88-vdW": 1.9, "RPBE": 3.07, "range": "1.22 eV, 56% of their mean size (0.06 eV without RPBE)", "signs": "agree"}, "in_rev-vdW-DF2": {"bonded": "Mo to 2 Mo and 4 Si; Cl to 1 Si; O to 1 Mo and 1 Si; O to 2 Si", "bonded_on_the_clean_face": "Mo to 1 Mo and 3 Si; O to 1 Si (×2)", "bonds_to_the_slab_Å": {"Mo1–Si(s)": [2.52, 2.58, 2.59, 3.02], "Mo1–Mo(s)": [3.06, 3.17], "Cl2–Si(s)": [2.19], "O4–Si(s)": [1.69], "O4–Mo(s)": [2.11], "O5–Si(s)": [1.73, 1.76]}, "own_bonds_Å": {"Mo1–Cl2": 2.61, "Mo1–Cl3": 2.33, "Mo1–O4": 2.1, "Mo1–O5": 2.16}, "bader_charge_e": -2.79, "bader_charges_e": {"Mo1": 1.14, "Cl2": -0.64, "Cl3": -0.47, "O4": -1.33, "O5": -1.5}, "work_function_eV": {"the_layer_alone": 5.7, "with_it": 5.66}, "to_the_nearest_spectators_Å": ["O4–Cl(l) 2.80", "O5–Cl(l) 2.83", "Cl2–Cl(l) 3.09"], "structure_Å": "Mo1 0.00 0.00 0.10; Cl2 -2.22 0.94 1.10; Cl3 0.58 0.66 2.25; O4 1.79 -1.09 0.16; O5 -0.31 -2.06 0.63; Si(s) -0.21 -0.30 -2.47; Mo(s) 2.31 -0.91 -1.88; Mo(s) -0.88 2.07 -1.99; Si(s) 1.53 1.47 -1.25; Si(s) -1.21 -2.08 -0.85; Si(s) 1.36 -2.62 0.72; Si(s) -3.07 1.15 -0.90; Cl(l) 3.85 -2.75 1.07; Cl(l) 1.25 -3.26 2.68; Cl(l) -3.11 -1.88 0.20"}, "doubts": ["Some of these results are doubtful; see the notes after them."], "notes_on_the_results": {"doubts": ["MoO2Cl2*, with the layer, moves an atom of the slab by about 1.66 Å, so it doesn't simply lie on the face as that was cut.", "On PET-MAD 24 of 112 starts of MoO2Cl2* broke up, so it may split where it reaches the slab, as most of those starts put it in a ready hole in the layer. Its state is only the lowest that stayed whole.", "In rev-vdW-DF2 1 of 5 starts of MoO2Cl2* on the clean face didn't stay as they were. The lowest of those became MoOCl2* + O*, 0.07 eV below the given state, which may be short-lived."]}, "run_times": ["a search for a fragment's layers with the learned potential PET-MAD (102 atoms): 1,778 s on 16 vCPUs (AMD EPYC).", "anneals by molecular dynamics, and relaxations with a learned potential, and not DFT (94 atoms): 93 s on one shared H100.", "relaxations with a learned potential, and not DFT, 2 runs (94 to 99 atoms): 1 s each on one shared H100.", "rev-vdW-DF2 relaxation of a slab in our DFT code, 10 runs (94 to 99 atoms): 45 to 495 s each on 16 vCPUs (AMD EPYC, Intel Xeon).", "rev-vdW-DF2 single point on a slab in our DFT code, with a search for lower electronic states, 5 runs (94 to 99 atoms): 84 to 629 s each on 16 vCPUs (AMD EPYC, Intel Xeon).", "a search for a fragment's poses with the learned potential PET-MAD (89 atoms): 1,492 s on 16 vCPUs (AMD EPYC).", "a search for a fragment's poses among spectators with the learned potential PET-MAD (99 atoms): 1,257 s on 16 vCPUs (AMD EPYC).", "r²SCAN+rVV10 single point on a slab in our DFT code, with a search for lower electronic states, 3 runs (94 to 99 atoms): 152 to 399 s each on 16 vCPUs (AMD EPYC, Intel Xeon).", "optB88-vdW single point on a slab in our DFT code, with a search for lower electronic states, 3 runs (94 to 99 atoms): 60 to 111 s each on 16 vCPUs (AMD EPYC, Intel Xeon).", "RPBE single point on a slab in our DFT code, with a search for lower electronic states, 3 runs (94 to 99 atoms): 41 to 67 s each on 16 vCPUs (AMD EPYC, Intel Xeon).", "rev-vdW-DF2 force constants of an adsorbate by finite differences in our DFT code (99 atoms): 865 s on 16 vCPUs (Intel Xeon).", "rev-vdW-DF2 relaxation with a molecule's height held in our DFT code, with the learned potential PET-MAD choosing the steps (99 atoms): 284 s on 16 vCPUs (AMD EPYC)."]}